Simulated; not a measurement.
{"material": "amorphous SiO₂/largely crystalline HfO₂ with an oxide layer of 75% Nb and 25% Li", "family": "dipole layers between amorphous silica and largely crystalline hafnia", "design": {"dopant": "Li", "codopant": "Nb", "share": 75}, "added_cations_1e14_per_cm2": {"Li": 1.81, "Nb": 5.44}, "method": "Learned potentials made this structure. NEP89 quenched the two films, and PET-MAD relaxed them, and then, with every mass set to 25 u, melted the middle of the stack at 5000 K, held it at 3200 K for 4.5 ps, cooled it to 1400 K in 9 ps and then to 100 K, and relaxed it. r²SCAN at 500 eV (PAW, Γ point, dipole correction) then relaxed it for up to 12 steps, towards 0.12 eV/Å. Atoms tagged 0 stayed where the potentials put them, and those tagged 2 moved as one body. The undoped stacks' and crystalline oxides' values were calculated beforehand in the DFT code, with the same PAW files. A threshold shift is the vacuum step of a blank, which is the same stack with a layer of HfO₂, less this stack's.", "check_against_measurements": "This method missed its check: for six elements, differences between mean shifts were 0.32 V off, where 0.25 was allowed and predicting no change gives 0.44. That supports a large change's direction, and not its size. The other quantities are unchecked. No measured shift was compared for Li. No measured shift was compared for Nb.", "limits": "There is no silicon channel, gate metal or fixed charge, and the layer was put at the interface by hand. The potentials have no explicit long-range electrostatics. PET-MAD's energies favour large dipoles more than r²SCAN's do, so it probably exaggerates differences between layers. The slab's free faces can set its gap. The melt's height is fixed by an assumed volume for each oxide, which the added thickness mostly repeats.", "note": "This is one small glass. Its step scatters from glass to glass by 0.6 to 1.2 V, depending on the layer, so only the mean of many is a prediction. A state's shares are as the DFT code divides it among the atoms, and another division would give other shares.", "zero_of_the_shifts": "The blank only adds HfO₂ to HfO₂, which should shift nothing, yet its vacuum step lies 0.26 ± 0.05 V from that of the stack with no layer, for an unknown cause. So the zero of these shifts is unsure by about that much, and those from the blank were mostly more negative than the measured ones.", "threshold_shift_of_all_cells_V": {"mean": -0.38, "standard_error": 0.066, "cells": 128, "mean_from_the_stack_with_no_layer": -0.116}, "r2SCAN": {"vacuum_step_hafnia_less_silica_eV": -1.685, "slab_gap_eV": 3.675, "highest_filled_state_shares": {"Si": 0.0, "O": 0.96, "Hf": 0.04, "Nb": 0.0, "Li": 0.0}, "lowest_empty_state_shares": {"Si": 0.0, "O": 0.32, "Hf": 0.05, "Nb": 0.62, "Li": 0.0}, "threshold_shift_V": -0.11, "largest_force_left_eV_per_angstrom": 0.086, "dopants": {"Li": {"effective_coordination_number": 3.53, "oxygen_bond_angstrom": 1.99, "share_of_its_oxygens_on_Si": 0.25, "share_of_its_oxygens_on_Hf": 0.75}, "Nb": {"effective_coordination_number": 4.74, "oxygen_bond_angstrom": 1.926, "share_of_its_oxygens_on_Si": 0.12, "share_of_its_oxygens_on_Hf": 0.68}}, "Si_O_Si_bridges": 46, "oxygens_on_one_Si": 4, "O_O_bonds": 0}, "structure_from_the_learned_potentials": {"cell_angstrom": [10.5, 10.5, 29.0], "elements": "Si O O Si O O Si O O O O O O O O O O O Si Si O Si O O O O Si Si O O Si O O Si Si O Si O Si Si O O O O Si Si O O O O O O O Si Si O O O Si Si Si O O Si O O O Si O O O Si O O O O Hf O O O O Hf O O O O Hf O O O O O O Hf O Hf O O Hf O O O O Hf Hf Hf Hf Hf O Hf Hf Hf Hf O Hf Hf Hf O Hf O O O O Hf O Hf O O O O O O O O O O Hf O O Hf O Hf O O O Nb Nb O O Nb O O O O O Nb Li O O O O O O Nb Nb O Li O", "tags": "001001101000110110010000100110111011001001111000011011011100100101110101111211211112112222121222212212221121211121221122111221112212122211222112111111111111111111111111", "positions_angstrom": [[9.808, 4.388, 5.928], [6.827, 3.411, 7.722], [9.46, 6.831, 12.145], [0.954, 9.727, 6.376], [6.502, 7.398, 5.38], [4.81, 6.791, 9.863], [2.959, 4.48, 9.063], [2.878, 5.903, 8.284], [8.584, 7.498, 9.725], [0.759, 0.532, 5.39], [5.803, 4.938, 5.932], [9.678, 7.114, 7.384], [5.077, 5.801, 12.22], [3.83, 1.418, 11.475], [9.866, 4.404, 7.543], [2.935, 8.309, 9.095], [9.712, 4.288, 16.511], [4.779, 7.23, 7.217], [6.358, 0.833, 6.364], [7.918, 1.14, 12.894], [8.28, 4.0, 5.534], [10.03, 7.358, 5.82], [0.396, 3.266, 5.436], [7.738, 0.859, 7.262], [6.277, 4.554, 10.078], [0.888, 8.255, 5.694], [6.811, 3.658, 6.126], [9.872, 6.936, 10.577], [2.407, 9.787, 11.169], [4.859, 0.7, 7.08], [10.448, 4.164, 9.048], [2.859, 7.266, 11.575], [5.559, 3.257, 12.216], [3.263, 0.778, 7.514], [5.826, 3.417, 9.007], [3.216, 4.818, 10.643], [3.914, 7.117, 8.56], [10.159, 9.804, 7.398], [5.395, 1.85, 11.419], [6.037, 6.415, 6.575], [4.265, 3.652, 8.541], [9.208, 1.112, 11.908], [5.851, 2.025, 9.852], [1.529, 3.761, 8.909], [3.964, 6.182, 11.136], [0.844, 1.93, 6.241], [7.196, 6.24, 7.734], [6.655, 10.052, 5.383], [10.175, 5.834, 5.254], [1.096, 1.428, 10.746], [10.309, 5.524, 9.921], [2.39, 1.992, 6.804], [0.597, 7.987, 10.428], [2.59, 0.798, 10.624], [7.415, 8.677, 5.777], [8.097, 2.548, 13.669], [9.707, 3.03, 9.957], [3.11, 0.885, 9.101], [9.21, 0.554, 7.91], [8.287, 7.394, 8.152], [9.978, 1.53, 10.554], [6.299, 2.237, 5.519], [8.869, 8.301, 5.133], [2.168, 8.332, 10.548], [10.222, 1.77, 7.44], [7.717, 6.966, 14.313], [6.502, 0.887, 12.113], [6.139, 4.668, 11.699], [7.6, 8.695, 7.419], [9.257, 0.504, 9.506], [2.43, 9.941, 7.044], [8.462, 6.063, 13.179], [6.37, 0.231, 20.184], [3.097, 0.813, 16.56], [6.366, 5.457, 20.016], [6.32, 9.063, 23.856], [7.991, 1.712, 19.75], [4.613, 8.143, 18.124], [2.822, 9.066, 23.858], [9.013, 1.724, 16.101], [4.633, 0.078, 18.309], [2.668, 4.231, 18.137], [4.417, 9.09, 14.281], [4.567, 6.66, 21.854], [9.863, 8.034, 20.054], [2.573, 8.913, 16.385], [4.565, 2.662, 23.43], [9.818, 6.624, 23.815], [1.069, 9.385, 22.045], [2.819, 3.811, 23.867], [6.194, 2.804, 19.952], [6.316, 1.369, 23.801], [0.945, 3.007, 18.145], [2.819, 10.5, 22.324], [1.061, 1.414, 21.845], [6.321, 0.0, 22.328], [4.565, 1.41, 21.844], [6.779, 4.942, 16.413], [9.82, 0.004, 22.331], [9.82, 9.068, 23.862], [9.86, 5.429, 20.181], [4.57, 9.383, 22.039], [8.069, 1.413, 21.848], [4.57, 7.916, 23.434], [1.125, 1.625, 19.708], [6.292, 4.236, 18.197], [1.066, 2.662, 23.435], [1.045, 6.882, 19.713], [6.314, 3.811, 23.858], [9.746, 9.532, 18.574], [8.102, 6.918, 19.76], [8.491, 5.898, 16.018], [8.072, 7.916, 23.435], [7.92, 0.408, 18.135], [6.317, 5.251, 22.334], [2.818, 5.252, 22.34], [4.546, 6.873, 19.67], [10.286, 7.017, 15.646], [1.07, 7.918, 23.44], [9.817, 1.372, 23.805], [4.897, 2.737, 17.813], [2.851, 0.307, 20.174], [2.991, 2.834, 19.648], [9.819, 5.254, 22.341], [8.072, 6.662, 21.853], [2.869, 9.48, 18.358], [9.848, 2.793, 19.975], [9.718, 0.314, 20.176], [8.07, 4.136, 22.048], [8.073, 9.385, 22.042], [2.841, 5.476, 20.217], [2.819, 6.623, 23.811], [3.096, 3.719, 16.208], [2.815, 1.369, 23.796], [1.068, 4.138, 22.053], [6.322, 6.621, 23.805], [6.3, 9.344, 18.474], [6.638, 9.417, 16.385], [4.564, 4.134, 22.042], [8.067, 2.665, 23.435], [9.816, 3.813, 23.867], [4.639, 1.499, 19.668], [8.562, 5.789, 18.125], [1.065, 6.665, 21.857], [0.578, 2.529, 14.278], [9.562, 3.073, 14.868], [4.135, 2.182, 15.941], [1.071, 5.486, 18.23], [3.742, 1.36, 14.261], [9.867, 4.173, 18.548], [9.201, 5.008, 14.2], [4.458, 5.285, 18.336], [8.1, 8.315, 18.277], [1.069, 0.165, 18.373], [2.739, 8.033, 19.804], [3.077, 10.08, 14.797], [4.37, 4.135, 20.251], [7.904, 10.496, 14.082], [0.811, 8.203, 17.986], [6.305, 7.968, 20.012], [8.114, 3.252, 18.353], [9.705, 9.668, 16.438], [6.089, 1.622, 15.765], [7.553, 0.497, 15.917], [0.602, 8.59, 15.933], [7.551, 5.129, 12.244], [6.283, 8.408, 14.625], [1.33, 9.426, 14.305]]}, "structure_after_r2SCAN": {"cell_angstrom": [10.5, 10.5, 29.0], "elements": "Si O O Si O O Si O O O O O O O O O O O Si Si O Si O O O O Si Si O O Si O O Si Si O Si O Si Si O O O O Si Si O O O O O O O Si Si O O O Si Si Si O O Si O O O Si O O O Si O O O O Hf O O O O Hf O O O O Hf O O O O O O Hf O Hf O O Hf O O O O Hf Hf Hf Hf Hf O Hf Hf Hf Hf O Hf Hf Hf O Hf O O O O Hf O Hf O O O O O O O O O O Hf O O Hf O Hf O O O Nb Nb O O Nb O O O O O Nb Li O O O O O O Nb Nb O Li O", "tags": "001001101000110110010000100110111011001001111000011011011100100101110101111211211112112222121222212212221121211121221122111221112212122211222112111111111111111111111111", "positions_angstrom": [[9.808, 4.388, 5.928], [6.827, 3.411, 7.722], [9.569, 6.819, 12.087], [0.954, 9.727, 6.376], [6.502, 7.398, 5.38], [4.811, 6.768, 9.856], [2.963, 4.482, 9.062], [2.878, 5.903, 8.284], [8.608, 7.503, 9.72], [0.759, 0.532, 5.39], [5.803, 4.938, 5.932], [9.678, 7.114, 7.384], [5.092, 5.794, 12.216], [3.919, 1.409, 11.486], [9.866, 4.404, 7.543], [2.968, 8.327, 9.088], [10.212, 4.247, 16.382], [4.779, 7.23, 7.217], [6.358, 0.833, 6.364], [8.07, 1.126, 12.892], [8.28, 4.0, 5.534], [10.03, 7.358, 5.82], [0.396, 3.266, 5.436], [7.738, 0.859, 7.262], [6.306, 4.564, 10.091], [0.888, 8.255, 5.694], [6.811, 3.658, 6.126], [9.935, 6.961, 10.519], [2.474, 9.801, 11.166], [4.859, 0.7, 7.08], [10.48, 4.174, 9.03], [2.877, 7.27, 11.563], [5.655, 3.266, 12.244], [3.263, 0.778, 7.514], [5.835, 3.431, 9.017], [3.217, 4.812, 10.643], [3.914, 7.117, 8.56], [10.159, 9.804, 7.398], [5.487, 1.857, 11.448], [6.037, 6.415, 6.575], [4.265, 3.652, 8.541], [9.338, 1.12, 11.894], [5.898, 2.046, 9.871], [1.549, 3.75, 8.877], [3.974, 6.17, 11.137], [0.844, 1.93, 6.241], [7.196, 6.24, 7.734], [6.655, 10.052, 5.383], [10.175, 5.834, 5.254], [1.177, 1.446, 10.701], [10.377, 5.553, 9.872], [2.39, 1.992, 6.804], [0.637, 8.034, 10.376], [2.669, 0.809, 10.626], [7.415, 8.677, 5.777], [8.302, 2.493, 13.735], [9.754, 3.049, 9.962], [3.175, 0.884, 9.102], [9.21, 0.554, 7.91], [8.287, 7.394, 8.152], [10.06, 1.546, 10.523], [6.299, 2.237, 5.519], [8.869, 8.301, 5.133], [2.209, 8.354, 10.539], [10.222, 1.77, 7.44], [8.068, 6.971, 14.358], [6.636, 0.923, 12.129], [6.189, 4.692, 11.716], [7.6, 8.695, 7.419], [9.292, 0.522, 9.505], [2.43, 9.941, 7.044], [8.634, 6.042, 13.154], [6.928, 0.252, 20.127], [3.661, 0.753, 16.486], [6.941, 5.461, 19.916], [6.875, 9.088, 23.79], [8.556, 1.737, 19.681], [5.18, 8.161, 18.066], [3.377, 9.091, 23.792], [9.608, 1.636, 15.973], [5.192, 0.1, 18.262], [3.236, 4.154, 18.017], [4.916, 9.036, 14.233], [5.121, 6.685, 21.788], [10.426, 8.037, 20.002], [3.089, 8.86, 16.33], [5.12, 2.687, 23.364], [10.373, 6.649, 23.749], [1.623, 9.41, 21.979], [3.373, 3.836, 23.801], [6.732, 2.8, 19.869], [6.871, 1.394, 23.735], [1.485, 2.961, 18.033], [3.374, 10.525, 22.258], [1.616, 1.44, 21.779], [6.875, 0.026, 22.262], [5.119, 1.435, 21.778], [7.315, 4.934, 16.434], [10.374, 0.029, 22.265], [10.375, 9.093, 23.796], [10.416, 5.42, 20.11], [5.124, 9.408, 21.973], [8.624, 1.438, 21.782], [5.125, 7.941, 23.368], [1.659, 1.609, 19.63], [6.76, 4.204, 18.172], [1.621, 2.687, 23.369], [1.596, 6.853, 19.628], [6.868, 3.836, 23.791], [10.303, 9.512, 18.51], [8.67, 6.915, 19.689], [8.998, 5.895, 15.966], [8.626, 7.942, 23.369], [8.492, 0.438, 18.074], [6.872, 5.276, 22.268], [3.372, 5.277, 22.274], [5.082, 6.885, 19.604], [10.797, 6.962, 15.49], [1.624, 7.944, 23.374], [10.371, 1.397, 23.739], [5.274, 2.776, 17.803], [3.398, 0.306, 20.107], [3.481, 2.833, 19.621], [10.373, 5.279, 22.275], [8.627, 6.688, 21.786], [3.457, 9.492, 18.27], [10.412, 2.809, 19.888], [10.278, 0.329, 20.101], [8.624, 4.162, 21.982], [8.627, 9.41, 21.976], [3.383, 5.507, 20.179], [3.374, 6.648, 23.745], [3.61, 3.67, 16.082], [3.369, 1.394, 23.73], [1.622, 4.163, 21.987], [6.876, 6.646, 23.739], [6.853, 9.356, 18.462], [7.172, 9.442, 16.378], [5.119, 4.159, 21.976], [8.622, 2.69, 23.368], [10.371, 3.838, 23.801], [5.158, 1.514, 19.62], [9.256, 5.862, 18.025], [1.619, 6.69, 21.791], [0.858, 2.613, 13.924], [9.922, 3.062, 14.729], [4.67, 2.15, 15.839], [1.654, 5.436, 18.154], [4.316, 1.309, 14.192], [10.435, 4.169, 18.434], [9.46, 4.965, 14.079], [4.965, 5.305, 18.28], [8.635, 8.336, 18.252], [1.626, 0.126, 18.3], [3.272, 8.038, 19.693], [3.588, 10.029, 14.752], [4.814, 4.156, 20.198], [8.131, 10.43, 14.025], [1.288, 8.125, 17.887], [6.849, 7.964, 19.97], [8.649, 3.302, 18.31], [10.213, 9.607, 16.36], [6.618, 1.675, 15.873], [8.071, 0.509, 15.888], [1.108, 8.52, 15.87], [7.586, 5.176, 12.297], [6.836, 8.538, 14.578], [1.842, 9.401, 14.263]]}, "run_times": ["melt and quench of 2 cells with the learned potential PET-MAD, 64 runs (168 atoms): 2,368 to 6,025 s each on 4 vCPUs (AMD EPYC, Intel Xeon).", "r²SCAN relaxation, 128 runs (168 atoms): 86 to 1,017 s each on 16 vCPUs (AMD EPYC, Intel Xeon).", "HSE06 single point, 4 runs (168 atoms): 381 to 480 s each on 16 vCPUs (AMD EPYC)."]}